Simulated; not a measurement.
{"formula": "In2SeS2", "space_group": "I4_1md", "property": "surface energy and band edges", "of": {"face": "(1 1 2)", "terminations": ["InSe, with S at 1.77 Å beneath it as cut", "S, with In at 1.61 Å beneath it as cut"]}, "method": {"name": "r²SCAN+rVV10 on a slab", "program": "dft"}, "notes": ["The cut breaks 5.1 In–S (2.53 Å) bonds per nm², for the two new faces together.", "The slab's two sides differ, so its energy and stress are their means, and any pair of numbers is in the order of the terminations.", "The slab is bare and stoichiometric. A learned potential (PET-OMat) chose its cut.", "The remaining notes are on the crystal's structure and ground state.", "The gap in r²SCAN+rVV10 is typically 20 to 30% too narrow, by our tests."], "caution": "Some of these results are doubtful; see the notes after them.", "values": {"mean_surface_energy_J_per_m2": null, "ionisation_energy_eV": null, "electron_affinity_eV": null}, "structure": {"cell": {"a": 7.324, "c": 11.245}, "sites": [["In", "8b", 0, 0.234, 0], ["Se", "4a", 0, 0, 0.6066], ["S", "8b", 0, 0.2499, 0.2194]], "relaxed_in": "r²SCAN+rVV10", "starting_structure": "a calculated one, made by putting other elements into a structure from the Materials Project or the Crystallography Open Database and relaxing it with the learned potential PET-OMat", "slab": {"atoms": 50, "thickness_A": 19.0, "surface_cell": {"a": 7.64, "b": 10.36, "gamma": 90.0}}}, "ground_state": {"method": "r²SCAN+rVV10", "program": "dft", "energy_above_hull_meV_per_atom": 70, "magnetic_order": "none"}, "notes_on_the_results": {"notes": ["As cut, the slab has an electric field inside, from a polar cut or from charge that passes between its sides, and it wasn't relaxed. Another termination of this face needn't have one. Such a field tilts a slab's levels, and makes its energy depend on its thickness. So its figures are unreliable, and none is given as a value."], "on_the_method": {"known_error": "None applies, since it gives no value."}}, "run_times": {"this_property": ["The learned potential PET-OMat, first guess at the structure, which DFT may not use (10 atoms): 14 s on 4 vCPUs (AMD EPYC).", "The learned potential PET-OMat, screening and relaxations of candidate slabs, 4 runs (at most 128 atoms): from 68 s (1 face) to 4.5 min (12 faces) on 16 vCPUs, summing to 9.5 min.", "r²SCAN+rVV10 relaxation in a fixed cell, 7 runs (cell with vacuum): from 50 s (30 atoms, 6 k-points, 7 steps) to 7.7 min (80 atoms, 15 k-points, 8 steps) on 16 vCPUs (AMD EPYC), summing to 19 min.", "r²SCAN+rVV10 single point, 17 runs: from 24 s (40 atoms, 9 k-points, cell with vacuum) to 12 min (100 atoms, 24 k-points, cell with vacuum) on 16 vCPUs (AMD EPYC), summing to 45 min.", "r²SCAN+rVV10 single point, 9 runs: from 14 s (10 atoms, 45 k-points) to 68 s (30 atoms, 6 k-points, cell with vacuum) on 4 vCPUs (AMD EPYC), summing to 4.7 min.", "r²SCAN+rVV10 single point (80 atoms, 40 k-points, cell with vacuum): 8.1 min on 32 vCPUs (AMD EPYC).", "r²SCAN+rVV10 single point with band energies, 3 runs (cell with vacuum): from 67 s (40 atoms, 9 k-points, bands at 20 k-points) to 12 min (80 atoms, 40 k-points, bands at 17 k-points) on 16 vCPUs (AMD EPYC), summing to 14 min.", "r²SCAN+rVV10 single point with band energies, 2 runs (10 atoms, bands at 1 k-point): 10 s (3×3×3 k-mesh) and 12 s (32 k-points) on 4 vCPUs (AMD EPYC).", "HSE06 single point (10 atoms, 32 k-points): 21 s on 16 vCPUs (Intel Xeon).", "HSE06 single point, 2 runs (30 atoms, 4 k-points, cell with vacuum): 7.5 to 13 min each on 16 vCPUs (AMD EPYC).", "HSE06 single point (60 atoms, 6 k-points, cell with vacuum): 95 min on 32 vCPUs (AMD EPYC).", "Together these used 84 vCPU-hours.", "These runs were for 6 cuts of its faces together."]}}